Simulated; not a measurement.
{"series": "The residual resistivity of AuAl (space group P2_1/m) as it loses its order", "what_changes": "the long-range chemical order, and lastly the lattice", "about": "These values are gathered from the members' own records, and the series may have further members that aren't given here. A pair of members is compared in the methods that have both. The methods disagree on it if two put it in opposite orders, each by more than any stated margin, and it's otherwise too close to tell if one is within that margin. Signs are counted likewise. A percentage is null where the mean size is within the margin. Agreement between methods doesn't show that they're right.", "quantities": [{"quantity": "the residual resistivity, in µΩ·cm", "methods_and_checks": [{"for": ["an order of 0.76", "an order of 0.00"], "about": "The Kubo–Greenwood formula on plane-wave DFT in VASP, with our own extrapolation from an added scattering rate η to none, in three random supercells of about 200 sites, with their atoms at rest after relaxations by a learned potential and then PBEsol. The cells' scatter leaves a value unsure by several per cent or more, in all the methods alike, so close members' order is unsure. We didn't calculate whether a crystal would hold so much disorder. We compared about 680 of our results with about 3 defects for each 100 sites, in PBEsol, with the dilute limit by another method and program, which they needn't match exactly. In hosts with ample carriers, about 530 defects with no spin gave a median of 0.99 times that limit, with four fifths between 0.78 and 1.22 times, and all between 0.3 and 2.5. Another 70 weak scatterers, whose limit is under 5 µΩ·cm, gave 0.8 to 2.3 times, and 34 that were run with spin 0.2 to 1.9. In semimetals and other hosts with few carriers, 46 gave 0.1 to 3.3 times. That leaves out the cases that we call unresolved and ten whose guests lay in another place, and no larger amount was compared. The functionals share these errors, so their spread is no bound on them. This method narrowly passed its lab check on crystals. r²SCAN (or PBEsol, for three with moments) was off by a factor of 1.32 on average, where our limit for passing is 1.35, against the measured residual resistivities of 21 crystals with 2 to 26% of vacancies or solutes. It gave 0.6 to 1.3 times the measured value, but 3.5 times for one nitride whose perfect crystal is unstable. It put in the right order all ten pairs that differ only in amount, and whose measured values differ by over 20%. None had interstitials or exchanged atoms, and none was of NiAl, TiN, Ru, Mo, Rh or Ir."}, {"for": ["amorphous"], "about": "The Kubo–Greenwood formula on plane-wave DFT in VASP, with our own extrapolation from an added scattering rate η to none, in three glasses of about 140 atoms that a learned potential quenched, with their atoms at rest after relaxations by a learned potential and then PBEsol. The cells' scatter leaves a value unsure by several per cent or more, in all the methods alike, so close members' order is unsure. We haven't tested the size of the glass's cell, or the speed of its quench. This method missed its lab check on glasses. r²SCAN (or PBEsol, for one with moments) was off by a factor of 1.5 on average, where our limit for passing is 1.35, against the measured resistivities of 14 amorphous alloys of transition metals with Si, Al or N. It was too low for 12 of them, and sevenfold too low for the richest in Si. It also put two of Ti with Si in the wrong order, among three pairs that differ only in composition. All were of two elements, only one had N, and none had Cu, Ru, Rh, Ir, B, C, O or two transition metals."}], "members": [{"member": "an order of 0.76", "note": "Even with no defects, the shaken crystal's atoms ended 0.04 Å (rms) from the sites that another functional gave, so the host is unstable, or its structure depends on the functional. Its own distortion is in these values and in the perfect crystal's. A cell changed its shape by 6%, which a film's surroundings might not allow.", "r²SCAN": 59.3, "PBEsol": 54.1, "LDA": 53.9}, {"member": "an order of 0.00", "note": "Even with no defects, the shaken crystal's atoms ended 0.04 Å (rms) from the sites that another functional gave, so the host is unstable, or its structure depends on the functional. Its own distortion is in these values and in the perfect crystal's. In the relaxation up to 85% of a cell's atoms on sites moved by over 0.6 Å, so the lattice has partly rebuilt itself, and the name says only how it began. A cell changed its shape by 15%, which a film's surroundings might not allow. A relaxation stopped early, with forces of up to 0.14 eV/Å and pressures of up to 0.2 GPa.", "r²SCAN": 94.6, "PBEsol": 88.1, "LDA": 87.2}, {"member": "amorphous", "r²SCAN": 93.0, "PBEsol": 85.8, "LDA": 85.0}], "agreement": {"margin": 2.0, "all methods": {"on_each_member's_sign": {"agree": 3, "disagree": 0}, "on_each_pair's_order": {"agree": 2, "disagree": 0, "too_close_to_tell": 1}}, "PBEsol against r²SCAN": {"on_each_member's_sign": {"agree": 3, "disagree": 0}, "on_each_pair's_order": {"agree": 2, "disagree": 0, "too_close_to_tell": 1}, "mean_difference": -6.3, "mean_absolute_difference_as_percent_of_the_mean_size": 7.7, "mean_absolute_difference_in_changes_between_members_as_percent_of_their_mean_size": 5.7}, "LDA against r²SCAN": {"on_each_member's_sign": {"agree": 3, "disagree": 0}, "on_each_pair's_order": {"agree": 2, "disagree": 0, "too_close_to_tell": 1}, "mean_difference": -6.93, "mean_absolute_difference_as_percent_of_the_mean_size": 8.4, "mean_absolute_difference_in_changes_between_members_as_percent_of_their_mean_size": 7.4}}}]}